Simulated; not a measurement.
{"formula": "Fr2AgCl5", "space_group": "I4mm", "property": "refractive index and optical absorption", "method": {"name": "r²SCAN+rVV10 by independent particles, moved to HSE06's gap, without excitons, local fields, phonons or spin–orbit coupling", "program": "dft", "known_error": "In our tests on 54 crystals with direct gaps over 1.2 eV, it missed the refractive index measured below the gap by 3% on average, while Abbe numbers were about a quarter too high, and absorption near the edge was often only half the measured."}, "notes": ["The onsets share the error of HSE06's gap. In our one test on a compound with trivalent Cu, Ag or Au, the mixed-valent AgO, HSE06's gap was a few tenths of an eV narrower than the measured one, though it often overstates other metals' gaps between d levels.", "Coordinates of k are in the reciprocal axes of the conventional cell.", "The remaining notes are on the crystal's structure and ground state.", "Nearly all the compounds of Fr from which the hull is built are copies of like elements' compounds, so a missing competing phase is likelier than usual."], "caution": "Some of these results are doubtful; see the notes after them.", "values": {"refractive_index_at_long_wavelengths": 2.41, "electronic_permittivity": 5.82, "refractive_index_at_589_nm": 1.06, "refractive_index_at_589_nm_by_polarisation": {"across c": 1.02, "along c": 1.14}, "birefringence_at_long_wavelengths": 0.657, "birefringence_at_589_nm": 0.121, "abbe_number": null, "onset_of_direct_absorption_at_1_per_μm_eV": 1.27, "onset_above_band_gap_eV": 0.25, "onset_of_direct_absorption_at_10_per_μm_eV": 1.3, "direct_absorption_at_589_nm_per_μm": 0.35, "efficiency_of_an_ideal_solar_cell_0.5_μm_thick_by_direct_absorption_percent": 23.3}, "structure": {"cell": {"a": 7.25, "c": 10.21}, "sites": [["Fr", "4b", 0, 0.5, 0], ["Ag", "2a", 0, 0, 0.231], ["Cl", "2a", 0, 0, 0.9551], ["Cl", "8c", 0.2283, 0.2283, 0.2532]], "relaxed_in": "r²SCAN+rVV10", "starting_structure": "a guess, made by putting other elements into another crystal's structure, with its cell estimated from like compounds, by learned potentials and a fit to DFT's volumes"}, "ground_state": {"method": "r²SCAN+rVV10", "program": "dft", "energy_above_hull_meV_per_atom": 60, "magnetic_order": "none"}, "notes_on_the_results": {"notes": ["Every transition is moved up by 0.55 eV, which makes the least direct gap 1.27 eV, as in HSE06. The band gap in HSE06 is 1.02 eV, and without phonons nothing is absorbed between the two.", "The transition across r²SCAN+rVV10's least direct gap, at a point near k = (0.17, 0.17, 0), is weak: its Kane energy 2|p|²/m is 0.07 eV, as a mean over polarisations (0.09 across c and 0.03 along c). No transition at that point up to 3.0 eV higher has a mean Kane energy of 1 eV. But absorption is strong just above that gap, so the transition across the least direct gap doesn't describe the edge.", "Up to 8 eV, the mean ε₂, smoothed by 0.1 eV, has 5 peaks, of which the lowest in energy and the most prominent are 11 at 1.5 eV, 2.0 at 2.5 eV, 5.4 at 4.0 eV and 0.53 at 5.4 eV.", "Light of 589 nm lies above the direct gap, so the index there is the real part of a complex one, which we haven't tested and which can change fast with the wavelength. The mean index rises by 0.2311 from 656 to 486 nm, for an Abbe number of 0.5, which doesn't count, since the crystal absorbs at or near those wavelengths.", "Sunlight (AM1.5G) offers 47.1 mA/cm² above the band gap of 1.02 eV, of which a film 500 nm thick on a mirror, with no reflection at its front, absorbs 35.1 by direct transitions. With only the radiative loss of a perfect absorber with that gap, a film's efficiency would be 23.3%.", "In hindsight, the test on AgO probably shows no error of HSE06's.", "The remaining notes are on the crystal's structure and ground state.", "At its size, the gap in r²SCAN+rVV10 is typically 20 to 40% too narrow, by our tests, and can be under half the real one."]}, "run_times": {"this_property": ["HSE06 single point with band energies (8 atoms, 75 k-points, bands at 5 k-points): 46 s on 16 vCPUs (Intel Xeon).", "HSE06 single point (8 atoms, 75 k-points): 49 s on 16 vCPUs (Intel Xeon).", "r²SCAN+rVV10 single point with independent-particle optics, 2 runs (8 atoms, 5×5×5 k-mesh): 68 s (1 k-point for the optics, 14 empty bands) and 5.8 min (47 empty bands, k·p interpolation between the k-points) on 4 vCPUs (Intel Xeon).", "Together these used 53 vCPU-minutes."]}}